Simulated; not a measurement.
{"formula": "Li6NiFe(CO3)2(PO4)2", "space_group": "Pm", "property": "band gap", "method": {"name": "HSE06, without phonons or spin–orbit coupling", "program": "dft", "known_error": "In our tests on 44 magnetic insulators of 3d metals, HSE06 missed the measured gap, mostly an edge of absorption, by 0.7 eV on average, and was usually too wide."}, "notes": ["Whether the gap is direct is judged in the zone of the magnetic cell, which is twice as large as the crystal's primitive cell and folds its bands.", "Excitations within a partly filled d shell can absorb light far below this gap.", "The remaining notes are on the crystal's structure and ground state.", "r²SCAN+U can choose the wrong magnetic order, or give one to a crystal that really has none."], "structure": {"cell": {"a": 4.929, "b": 6.343, "c": 8.403, "beta": 96.29}, "sites": [["Li", "1a", 0, 0, 0], ["Li", "1b", 0.4053, 0.5, 0.2075], ["Li", "2c", 0.4736, 0.2392, 0.8312], ["Li", "2c", 0.9386, 0.2677, 0.377], ["Ni", "1a", 0.4135, 0, 0.4337], ["Fe", "1b", 0.992, 0.5, 0.771], ["C", "1a", 0.5278, 0, 0.1457], ["C", "1b", 0.8731, 0.5, 0.0672], ["P", "1a", 0.9368, 0, 0.6904], ["P", "1b", 0.476, 0.5, 0.5119], ["O", "1a", 0.0455, 0, 0.5278], ["O", "1a", 0.2771, 0, 0.1729], ["O", "1a", 0.599, 0, 0.003], ["O", "1a", 0.6211, 0, 0.6659], ["O", "1a", 0.7097, 0, 0.2694], ["O", "1b", 0.123, 0.5, 0.0395], ["O", "1b", 0.3777, 0.5, 0.6775], ["O", "1b", 0.6873, 0.5, 0.9454], ["O", "1b", 0.7924, 0.5, 0.5314], ["O", "1b", 0.8048, 0.5, 0.2101], ["O", "2c", 0.0417, 0.1876, 0.7979], ["O", "2c", 0.3662, 0.3114, 0.4076]], "relaxed_in": "r²SCAN+U (U = 2.4 eV on Ni and 2.5 eV on Fe)", "starting_structure": "a calculated one from the Materials Project"}, "values": {"band_gap_eV": 3.46, "gap_type": "direct", "least_direct_gap_eV": 3.46, "sizes_of_the_largest_moments_within_atomic_spheres_μB": {"Fe": 3.42, "Ni": 1.72}}, "ground_state": {"method": "r²SCAN+U", "program": "dft", "energy_above_hull_meV_per_atom": 52, "band_gap_eV": 2.69, "magnetic_order": "antiferromagnetic"}, "run_times": {"this_property": ["HSE06 single point with band energies (52 atoms, 18 k-points, bands at 6 k-points, spin-polarised): 2.5 min on 32 vCPUs (Intel Xeon)."]}}